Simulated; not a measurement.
{"formula": "Rb2ZrO3", "space_group": "Cmcm", "property": "electric field gradients and quadrupole couplings", "method": {"name": "r²SCAN", "program": "dft", "known_error": "In our tests on 74 crystals, 83 quadrupole couplings of various elements lay typically 10% from the measured ones, and within 25% four times in five, though small ones can be far off."}, "notes": ["The gradients are for atoms at rest. Vzz is the tensor's principal value of largest size. A coupling is the size of eQVzz/h, for the isotope's tabulated quadrupole moment Q (Stone, IAEA, INDC(NDS)-0833, 2021). A site's number counts its element's sites in the structure's order.", "The remaining notes are on the crystal's structure and ground state.", "The gap in r²SCAN is typically 20 to 30% too narrow, by our tests."], "caution": "Some of these results are doubtful; see the notes after them.", "structure": {"cell": {"a": 10.765, "b": 7.401, "c": 5.895}, "sites": [["Rb", "8g", 0.1629, 0.1425, 0.25], ["Zr", "4c", 0, 0.5876, 0.25], ["O", "4c", 0, 0.8456, 0.25], ["O", "8e", 0.3754, 0, 0]], "relaxed_in": "r²SCAN", "starting_structure": "a calculated one from the Open Quantum Materials Database"}, "values": {"sites": {"Rb": {"Vzz_1e21_V_per_m2": -3.29, "asymmetry": 0.74, "Vzz_axis": "along b", "isotope": "87Rb", "quadrupole_coupling_size_MHz": 10.6, "highest_NQR_line_MHz": 5.78}, "Zr": {"Vzz_1e21_V_per_m2": 6.05, "asymmetry": 0.87, "isotope": "91Zr", "quadrupole_coupling_size_MHz": 25.7, "highest_NQR_line_MHz": 6.96}, "O1": {"Vzz_1e21_V_per_m2": -2.57, "asymmetry": 0.1, "isotope": "17O", "quadrupole_coupling_size_MHz": 1.59, "highest_NQR_line_MHz": 0.477}, "O2": {"Vzz_1e21_V_per_m2": 0.87, "asymmetry": 0.22, "isotope": "17O", "quadrupole_coupling_size_MHz": 0.537, "highest_NQR_line_MHz": 0.159}}}, "ground_state": {"method": "r²SCAN", "program": "dft", "energy_above_hull_meV_per_atom": 0, "magnetic_order": "none"}, "notes_on_the_results": {"notes": ["Where the asymmetry is near 1, Vzz's sign and axis say little."]}, "run_times": {"this_property": ["r²SCAN single point with electric field gradients (12 atoms, 160 k-points): 21 s on 4 vCPUs (Intel Xeon)."]}}